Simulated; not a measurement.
{"formula": "BaEuZr2O6", "space_group": "P4/mmm", "property": "band gap", "method": {"name": "HSE06, without phonons or spin–orbit coupling", "program": "our DFT code", "known_error": "In our tests on three rock-salt chalcogenides of divalent europium, HSE06's gap was 1 to 1.5 eV narrower than the measured one, and we have no test on its other compounds."}, "notes": ["With divalent europium this gap depends on the code: VASP's is usually about 0.3 eV narrower than our DFT code's.", "HSE06 with spin–orbit coupling isn't set up here for magnets.", "The remaining notes are on the crystal's structure and ground state.", "r²SCAN can make the volume of a compound of divalent Eu 5% too small.", "r²SCAN puts europium's filled 4f states too high, so the real gap may be much wider than r²SCAN's.", "r²SCAN can choose the wrong magnetic order, or give one to a crystal that really has none."], "caution": "The crystal's structure or ground state is in some doubt; see the notes after the results.", "values": {"band_gap_eV": 2.4, "gap_type": "direct", "valence_top_at": "Γ", "conduction_bottom_at": "Γ", "least_direct_gap_eV": 2.4, "band_gap_with_spin_orbit_eV": null}, "structure": {"cell": {"a": 4.173, "c": 8.346}, "sites": [["Ba", "1a", 0, 0, 0], ["Eu", "1b", 0, 0, 0.5], ["Zr", "2h", 0.5, 0.5, 0.2538], ["O", "1c", 0.5, 0.5, 0], ["O", "1d", 0.5, 0.5, 0.5], ["O", "4i", 0, 0.5, 0.2577]], "relaxed_in": "r²SCAN", "starting_structure": "a calculated one from the Materials Project"}, "ground_state": {"method": "r²SCAN", "program": "our DFT code", "energy_above_hull_meV_per_atom": 40, "band_gap_eV": 0.46, "magnetic_order": "ferromagnetic", "kind_of_order_is_decided_in_this_method": false}, "notes_on_the_results": {"notes": ["Both edges belong to the majority spin.", "The remaining notes are on the crystal's structure and ground state.", "Another structure of this formula, one from the Materials Project in space group P4/mmm too but with its atoms arranged differently, lies 7 meV per atom below the crystal.", "The magnetic order is undecided, since the lowest states are too close to rank with confidence."]}, "run_times": {"this_property": ["Our DFT code, HSE06 single point with band energies (10 atoms, 75 k-points, bands at 5 k-points, spin-polarised): 22 s on 16 vCPUs (Intel Xeon 6975P-C)."]}}